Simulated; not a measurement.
{"material": "W(110) on W₂B(101) (CuAl₂ structure)", "family": "metal films on borides", "design": {"metal": "W(110)", "substrate": "W2B(101)"}, "interface": "W(110) on W₂B(101) (CuAl₂ structure)", "metal_structure": "bcc", "model": "A clean film on a clean face, at 0 K. It is strained to a common cell with at least six of its atoms to a layer, and never to a smaller one or a multiple of that, even where the two lattices match, so it usually meets the face at many different sites. The work of adhesion is the work to part them, or twice the metal's surface energy if that is less. The contact angle follows from it by the Young–Dupré equation.", "method": "r²SCAN+rVV10 with PAW at 450 eV, in the DFT code. The learned potential PET-MAD searched for the face's reconstruction and the film's placing, and DFT relaxed the lowest that it found, with the ceramic's lower half held and the film's outer layers rigid. There is no dipole correction. Each material's crystal and surface energy, and an insulator's band edges, were calculated once beforehand, and aren't among this design's timed runs.", "check_against_measurements": {"summary": "The work of adhesion was compared with published wetting, mostly read at second hand (Samsonov 1973, Passerone 2006 and 2007, and others). Nearly all is of liquid drops, whose works were divided by 0.78, the median ratio of the liquids' measured tensions to the calculated surface energies. On 18 pairs, changes were 1.21 J/m² off, against 1.36 for predicting none. All 18 were calculated to wet fully, though 13 were measured at over 90°, perhaps on oxidised faces. Each value is then twice the metal's surface energy, whatever the substrate. With one disputed pair, Cu on TiB₂, the method is no better than predicting no change. The height is unchecked. Those pairs are all on TiB₂, ZrB₂ and HfB₂, so the other borides are unchecked, as are films of Sb, Bi and compounds.", "properties": {"work of adhesion": {"bar": "missed, with an error in a change of 1.21 J/m² where at most 0.45 was allowed, and 55% of signs right where 80% were needed", "least_change_taken_as_resolved": "1.3 J/m²"}}}, "caution": "Some of these results are doubtful; see the notes after them.", "work_of_adhesion_J_per_m2": 5.6, "work_to_part_J_per_m2": 5.6, "work_to_part_before_sides_relax_J_per_m2": 6.3, "work_to_part_by_PET_MAD_J_per_m2": 5.02, "given_back_as_sides_relax_J_per_m2": {"film": 0.37, "ceramic": 0.33}, "contact_angle_degrees": 64, "metal_surface_energy_J_per_m2": 3.91, "ceramic_surface_energy_mean_of_both_faces_J_per_m2": 3.9, "first_layer_above_highest_ceramic_atom_angstrom": 1.95, "first_layer_to_nearest_ceramic_atom": {"W–W": {"least_angstrom": 2.46, "mean_angstrom": 2.65, "film_atoms": 6, "film_atoms_near_the_least": 6, "near_means_within_angstrom": 0.35}, "W–B": {"least_angstrom": 2.38, "mean_angstrom": 2.78, "film_atoms": 6, "film_atoms_near_the_least": 4, "near_means_within_angstrom": 0.35}}, "in_the_top_angstrom_of_a_cell_of_the_bare_face": "2 W and 1 B", "area_angstrom2": 40.5, "film_principal_strains": [0.0138, -0.0566], "angle_as_laid_between_film_shortest_in_plane_bond_and_face_shortest_repeat_degrees": 16.4, "k_mesh": [5, 4, 1], "crystals": ["W₂B is indexed in I4/mcm, with a = 5.551 Å, c = 4.748 Å, as DFT relaxed it. It started from the Crystallography Open Database's entry 1511333, which PET-MAD relaxed first."], "structure_relaxed_by_PET_MAD": {"cell_angstrom": [[3.358, 4.42, 0.0], [-5.816, 4.42, 0.0], [0.0, 0.0, 29.278]], "elements": ["W", "W", "B", "B", "W", "W", "W", "W", "B", "B", "W", "W", "W", "W", "B", "B", "W", "W", "W", "W", "B", "B", "W", "W", "W", "W", "B", "B", "W", "W", "W", "W", "B", "B", "W", "W", "W", "W", "W", "W", "W", "W", "W", "W", "W", "W", "W", "W", "W", "W", "W", "W", "W", "W", "W", "W", "W", "W", "W", "W"], "positions_angstrom": [[2.507, 3.834, 5.5], [-2.08, 3.834, 5.5], [0.29, 3.282, 5.567], [-4.297, 3.282, 5.567], [-4.447, 5.588, 5.92], [0.141, 5.588, 5.92], [-2.14, 6.293, 7.037], [-0.912, 1.873, 7.037], [-0.965, 4.243, 7.468], [-5.552, 4.243, 7.468], [1.34, 3.646, 7.722], [-3.247, 3.646, 7.722], [-4.463, 5.702, 8.917], [0.125, 5.702, 8.917], [-2.171, 5.136, 9.205], [-0.942, 0.716, 9.205], [-2.247, 7.495, 9.494], [-1.018, 3.076, 9.494], [1.259, 3.732, 10.725], [-3.311, 3.709, 10.742], [-3.429, 6.074, 11.058], [-2.182, 1.661, 11.098], [0.108, 1.067, 11.302], [-1.098, 5.48, 11.32], [-2.289, 7.551, 12.476], [-1.053, 3.127, 12.572], [1.251, 2.496, 12.694], [-0.003, 6.948, 12.801], [-3.387, 4.925, 13.148], [1.13, 4.893, 13.208], [0.103, 1.092, 14.42], [-1.128, 5.653, 14.505], [0.018, 3.603, 14.958], [-1.234, 7.921, 14.504], [-3.593, 7.28, 14.79], [-2.231, 2.995, 14.86], [-1.713, 7.786, 16.816], [-0.05, 9.927, 16.837], [-2.54, 10.838, 16.901], [-5.128, 11.37, 17.243], [-4.206, 8.636, 16.93], [-3.41, 13.57, 17.028], [-1.366, 6.294, 19.28], [0.325, 8.531, 19.287], [-2.145, 9.256, 19.224], [-4.649, 9.949, 19.326], [-0.461, 11.462, 19.174], [-2.966, 12.181, 19.301], [-1.749, 7.768, 21.542], [-0.07, 9.978, 21.542], [-2.568, 10.715, 21.542], [-5.067, 11.451, 21.542], [-4.248, 8.505, 21.542], [-3.388, 13.661, 21.542], [-1.34, 6.295, 23.778], [0.34, 8.505, 23.778], [-2.159, 9.241, 23.778], [-4.657, 9.978, 23.778], [-0.48, 11.451, 23.778], [-2.978, 12.188, 23.778]]}, "structure_relaxed_by_DFT": {"cell_angstrom": [[3.358, 4.42, 0.0], [-5.816, 4.42, 0.0], [0.0, 0.0, 29.278]], "elements": ["W", "W", "B", "B", "W", "W", "W", "W", "B", "B", "W", "W", "W", "W", "B", "B", "W", "W", "W", "W", "B", "B", "W", "W", "W", "W", "B", "B", "W", "W", "W", "W", "B", "B", "W", "W", "W", "W", "W", "W", "W", "W", "W", "W", "W", "W", "W", "W", "W", "W", "W", "W", "W", "W", "W", "W", "W", "W", "W", "W"], "positions_angstrom": [[2.507, 3.834, 5.5], [-2.08, 3.834, 5.5], [0.29, 3.282, 5.567], [-4.297, 3.282, 5.567], [-4.447, 5.588, 5.92], [0.141, 5.588, 5.92], [-2.14, 6.293, 7.037], [-0.912, 1.873, 7.037], [-0.965, 4.243, 7.468], [-5.552, 4.243, 7.468], [1.34, 3.646, 7.722], [-3.247, 3.646, 7.722], [-4.463, 5.702, 8.917], [0.125, 5.702, 8.917], [-2.171, 5.136, 9.205], [-0.942, 0.716, 9.205], [-2.247, 7.495, 9.494], [-1.018, 3.076, 9.494], [1.259, 3.74, 10.725], [-3.316, 3.711, 10.732], [-3.425, 6.067, 11.03], [-2.18, 1.662, 11.07], [0.1, 1.088, 11.295], [-1.099, 5.507, 11.311], [-2.323, 7.565, 12.462], [-1.073, 3.149, 12.551], [1.21, 2.516, 12.718], [-0.043, 6.973, 12.82], [-3.423, 4.928, 13.112], [1.11, 4.905, 13.166], [0.072, 1.116, 14.395], [-1.184, 5.636, 14.452], [0.014, 3.598, 14.977], [-1.28, 7.919, 14.486], [-3.595, 7.283, 14.764], [-2.206, 2.97, 14.818], [-1.758, 7.78, 16.809], [-0.075, 9.95, 16.824], [-2.568, 10.838, 16.872], [-5.155, 11.433, 17.2], [-4.236, 8.675, 16.877], [-3.433, 13.609, 16.971], [-1.395, 6.313, 19.224], [0.299, 8.558, 19.241], [-2.179, 9.275, 19.169], [-4.68, 9.975, 19.263], [-0.498, 11.481, 19.11], [-3.003, 12.212, 19.238], [-1.776, 7.795, 21.485], [-0.097, 10.004, 21.485], [-2.596, 10.741, 21.485], [-5.094, 11.478, 21.485], [-4.275, 8.531, 21.485], [-3.415, 13.687, 21.485], [-1.367, 6.321, 23.721], [0.312, 8.531, 23.721], [-2.186, 9.268, 23.721], [-4.684, 10.004, 23.721], [-0.507, 11.478, 23.721], [-3.005, 12.214, 23.721]]}, "notes_on_the_results": {"warnings": ["The ceramic's top, from which the height is taken, is at its highest B, and 0.26 Å above the bare face's. Of the atoms in its outer 1 Å, 1 of 2 B has risen by 0.29 Å, 1 of 4 W has risen by 0.15 Å and 1 of 2 B has sunk by 0.19 Å. The rest have kept their heights within 0.1 Å."]}, "run_times": ["search of a film's placings with PET-MAD (60 atoms): 51 s on 16 vCPUs (AMD EPYC).", "r²SCAN+rVV10 relaxation of a slab, 5 runs (24 to 60 atoms): 46 to 195 s each on 16 vCPUs (AMD EPYC, Intel Xeon)."]}